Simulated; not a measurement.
{"formula": "Ag7PbF12", "space_group": "Cm", "property": "relaxed structure and formation energy", "method": {"name": "r²SCAN", "program": "our DFT code", "known_error": "On oxides and halides in our tests, it missed measured formation enthalpies by 0.07 eV per atom and volumes by 1% on average. Its competing phases and elements may have used any of our builds. Put on one zero, their energies agreed within 0.13 meV per atom in nine of ten, but about one magnetic run in fifty ended in another state."}, "notes": ["A learned potential took the relaxation's first steps, and DFT finished it. No distortion of lower symmetry was looked for, except any that an order of spins or orbitals brings, so the crystal may be unstable against one.", "The values with spin–orbit coupling rest on a further run, with no atom moved and the spins started along c. All the others leave it out. In our tests on six compounds, our DFT code and VASP differed by 0.01 eV per atom on average in the coupling's effect on the formation energy.", "The hull is built from a list of measured and predicted phases of these elements, in the same method. Most of those were relaxed by a learned potential and then loosely by DFT, which in a few left the potential's cell as it was.", "In our tests the cohesive energies of 22 transition metals missed by 0.4 eV per atom on average, and a compound carries its elements' errors in proportion.", "Without spin–orbit coupling, which lowers free atoms of Tl, Pb, Bi and Po, the cohesive energy is too high.", "The states at the Fermi level are averaged over about 0.1 eV.", "A label such as Ag1 counts that element's sites, in the structure's order.", "The formation energy is relative to fcc Ag, fcc Pb and F₂ molecules.", "Without a U, r²SCAN can turn an insulating oxide or halide with moments into a metal.", "r²SCAN can give a metal moments that are too large, or that the real one lacks, and can choose the wrong order."], "values": {"formation_energy_eV_per_atom": -1.423, "energy_above_hull_meV_per_atom": 34, "cohesive_energy_eV_per_atom": 3.1, "band_gap_eV": 0.0, "states_at_fermi_level_per_eV_per_atom": 0.24, "unenhanced_sommerfeld_coefficient_mJ_per_K2_per_mol_of_atoms": 0.56, "density_g_per_cm3": 6.46, "volume_Å3_per_atom": 15.31, "magnetic_order": "ferromagnetic", "kind_of_order_is_decided_in_this_method": true, "net_moment_μB_per_formula_unit": 3.0, "formation_energy_with_spin_orbit_eV_per_atom": -1.404, "band_gap_with_spin_orbit_eV": 0.0, "states_at_fermi_level_with_spin_orbit_per_eV_per_atom": 0.24, "dimensions_of_bonding": 3, "is_polar": true, "nearest_neighbours_Å": {"Ag–F": 2.11, "Pb–F": 2.38}, "neighbours": {"Ag1": "6 F at 2.27 to 2.73 Å", "Ag2": "5 F (2 at 2.33, 2 at 2.41 and 1 at 2.60 Å) [1 more F at 3.03 Å]", "Ag3": "6 F (2 at 2.32, 2 at 2.39 and 2 at 2.71 Å) [AgF₆ trigonal prism]", "Ag4 and Ag5": "6 F at 2.11 to 2.51 Å [AgF₆ octahedron, uneven bonds, angles 75 to 113°]", "Pb": "9 F at 2.38 to 2.89 Å", "F1": "4 Ag (2 at 2.21, 1 at 2.27 and 1 at 2.60 Å)", "F2": "3 Ag (2 at 2.20 and 1 at 2.47 Å, the nearest two 141° apart) and 1 Pb at 2.67 Å", "F3 and F8": "3 Ag at 2.11 to 2.47 Å and 1 Pb at 2.46 to 2.71 Å", "F4": "3 Ag (2 at 2.20 and 1 at 2.45 Å) and 1 Pb at 2.87 Å", "F5": "3 Ag (1 at 2.25, 1 at 2.39 and 1 at 2.51 Å) and 1 Pb at 2.38 Å", "F6": "4 Ag (3 at 2.15 to 2.33 and 1 at 2.73 Å)", "F7": "4 Ag (1 at 2.13 and 3 at 2.41 to 2.71 Å) and 1 Pb at 2.89 Å"}, "shortest_distances_of_other_pairs_Å": {"Ag–Ag": 3.32, "Ag–Pb": 3.54}, "lowest_mixture_of_other_formulas": [{"formula": "Ag3F4", "space_group": "I-42d", "share_of_atoms": 0.7, "formation_energy_eV_per_atom": -1.241, "structure_is_by_analogy": true}, {"formula": "AgPbF4", "space_group": "I4/mcm", "share_of_atoms": 0.3, "formation_energy_eV_per_atom": -1.962, "structure_is_from": "Alexandria"}], "energy_above_that_mixture_meV_per_atom": 34}, "structure": {"cell": {"a": 12.115, "b": 8.241, "c": 8.548, "beta": 134.16}, "sites": [["Ag", "2a", 0, 0, 0], ["Ag", "2a", 0.0132, 0, 0.5522], ["Ag", "2a", 0.4539, 0, 0.9257], ["Ag", "4b", 0.2604, 0.2515, 0.4846], ["Ag", "4b", 0.2814, 0.2337, 0.0188], ["Pb", "2a", 0.5365, 0, 0.5688], ["F", "2a", 0.1695, 0, 0.9655], ["F", "2a", 0.2469, 0, 0.3863], ["F", "2a", 0.786, 0, 0.9522], ["F", "2a", 0.7888, 0, 0.6019], ["F", "4b", 0.0064, 0.3264, 0.7599], ["F", "4b", 0.0319, 0.2961, 0.172], ["F", "4b", 0.21, 0.2026, 0.7115], ["F", "4b", 0.3762, 0.2716, 0.3363]], "relaxed_in": "r²SCAN", "before_relaxation": {"source": "a calculated one from the Alexandria database", "space_group": "Im-3", "cell": {"a": 8.606}, "sites": [["Ag", "6b", 0, 0.5, 0.5], ["Ag", "8c", 0.25, 0.25, 0.25], ["Pb", "2a", 0, 0, 0], ["F", "24g", 0, 0.1685, 0.2844]]}}, "notes_on_the_results": {"notes": ["The crystal's relaxation began in space group Im-3 with 20 atoms in the primitive cell, and didn't keep that symmetry.", "Through its 5 to 6 F, each Ag shares a face with 0 to 1 Pb, edges with 2 to 5 Ag and 0 to 2 Pb, and corners with 6 to 10 Ag (Ag–F–Ag 90 to 149°) and 0 to 2 Pb. Through its 9 F, Pb shares faces with 4 Ag, edges with 6 Ag, and corners with 5 Ag.", "Another structure of this formula, one from Alexandria in space group Im-3, lies 10 meV per atom above the crystal.", "Its Fermi level lies about 0.7 eV below a gap of about 1.5 eV, with 3 holes between them for every 20 atoms."]}, "run_times": {"relaxation_and_ground_state": ["The learned potential PET-MAD, first guess at the structure, which DFT may not use (20 atoms): 13 s on 4 vCPUs (AMD EPYC).", "Our DFT code, r²SCAN single point, 8 runs (20 atoms): from 8 s (4×4×4 k-mesh, light settings) to 20 s (4×4×4 k-mesh, spin-polarised, light settings) on 4 vCPUs (AMD EPYC), summing to 1.8 min.", "Our DFT code, r²SCAN single point, 14 runs (spin-polarised): from 6 s (20 atoms, 4×4×4 k-mesh, light settings) to 3.5 min (40 atoms, 256 k-points) on 16 vCPUs, summing to 9.1 min.", "Our DFT code, r²SCAN relaxation, 5 runs (spin-polarised): from 8 s (20 atoms, 5×5×5 k-mesh, 6 steps) to 16 min (40 atoms, 256 k-points, 20 steps) on 16 vCPUs, summing to 22 min.", "Our DFT code, r²SCAN single point with band energies, 2 runs (20 atoms, 288 k-points, spin-polarised): 74 s (bands at 16 k-points) and 2.7 min (bands at 239 k-points) on 16 vCPUs (Intel Xeon).", "Our DFT code, r²SCAN single point with density of states (20 atoms, 4×4×4 k-mesh, 8×8×8 k-mesh for the density of states, spin-polarised): 47 s on 16 vCPUs (Intel Xeon).", "Our DFT code, r²SCAN+SOC single point with density of states (20 atoms, 4×4×4 k-mesh, 8×8×8 k-mesh for the density of states): 2.1 min on 16 vCPUs (AMD EPYC).", "Together these used 10 vCPU-hours."]}}